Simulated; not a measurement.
{"formula": "BaMgRuP", "space_group": "P4/nmm", "property": "Bader charges", "method": {"name": "r²SCAN+rVV10, with Bader's analysis of the density", "program": "our DFT code", "known_error": "In our tests on over 100 crystals, our DFT code's and VASP's mean charges of an element differed by 0.01 e in the median, and by about 0.3 e at most, in perchlorates, where our DFT code's match a calculation with all the electrons."}, "notes": ["A Bader charge is not an oxidation state: in a salt it's usually smaller, and in an alloy it also counts how the atoms share the space.", "Our own script averages the atoms' charges, and gives any maximum of the density on a bond between two like atoms of a non-metal or metalloid to those atoms.", "Electrons between the atoms, as in an electride, count as an atom's unless the density has a maximum there."], "structure": {"origin_choice": 2, "cell": {"a": 4.064, "c": 12.579}, "sites": [["Ba", "2c", 0.25, 0.25, 0.2747], ["Mg", "2a", 0.75, 0.25, 0], ["Ru", "2b", 0.75, 0.25, 0.5], ["P", "2c", 0.25, 0.25, 0.5907]], "relaxed_in": "r²SCAN+rVV10", "starting_structure": "a calculated one from the Alexandria database"}, "values": {"mean_charges_e": {"Ba": 1.19, "Mg": -0.33, "Ru": -0.16, "P": -0.7}, "mean_basin_volumes_Å3": {"Ba": 30.9, "Mg": 34.6, "Ru": 16.8, "P": 21.6}}, "ground_state": {"method": "r²SCAN+rVV10", "program": "our DFT code", "energy_above_hull_meV_per_atom": 125, "magnetic_order": "none"}, "run_times": {"this_property": ["Our DFT code, r²SCAN+rVV10 single point with Bader charges (8 atoms, 432 k-points): 16 s on 4 vCPUs (AMD EPYC)."]}}